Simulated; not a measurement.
{"formula": "NiCo2O6", "space_group": "Cmce", "property": "altermagnetism and spin splitting", "method": {"name": "r²SCAN+U+rVV10 (U = 2.4 eV on Ni and 2.3 eV on Co)", "program": "dft", "known_error": "Its classing of a given order agreed with a second analysis for all 137 antiferromagnets in our tests, so it is as sure as the calculated order and structure."}, "notes": ["The remaining notes are on the crystal's structure and ground state.", "In our tests on oxides, the gap in r²SCAN with a U missed measured ones by 0.5 eV on average, and was about as often too wide as too narrow.", "r²SCAN+U+rVV10 can choose the wrong magnetic order, or give one to a crystal that really has none."], "values": {"is_altermagnet": false, "largest_spin_moment_within_a_sphere_μB": 1.01, "best_other_order_less_best_altermagnet_meV_per_magnetic_atom": -18}, "structure": {"cell": {"a": 8.4, "b": 4.828, "c": 8.818}, "sites": [["Ni", "4a", 0, 0, 0], ["Co", "8d", 0.3334, 0, 0], ["O", "8f", 0, 0.1674, 0.3944], ["O", "16g", 0.166, 0.1657, 0.1057]], "relaxed_in": "r²SCAN+U+rVV10 (U = 2.4 eV on Ni and 2.3 eV on Co)", "starting_structure": "a calculated one from the Materials Project"}, "ground_state": {"method": "r²SCAN+U+rVV10", "program": "dft", "energy_above_hull_meV_per_atom": 188, "magnetic_order": "antiferromagnetic"}, "notes_on_the_results": {"notes": ["In the calculated order, spins are opposed in all of the Co–Co pairs at 2.79 Å. The real crystal's pattern can be another.", "It isn't an altermagnet, since an inversion takes one spin's atoms to the other's, which makes the two spins' bands the same at every k-point. Of the orders that were searched, the best altermagnet lies 18 meV per Co higher. That compares the best order of each sort on the structure and k-points of the search's rougher runs, and so leaves out what each gains by relaxing."]}}